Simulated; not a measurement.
{"formula": "Pb2MgNpO6", "space_group": "C2/m", "property": "magnetic ground state among collinear orders", "method": {"name": "r²SCAN+U (U = 1 eV on Np)", "program": "dft", "known_error": "Our tests don't give its error for the magnetic order of a compound of Np or Pu, and it can choose the wrong order, or give one to a crystal that really has none."}, "notes": ["The moments are spins alone, and a site's is that within a sphere whose radius is about 0.4 of its atom's shortest bond.", "A label such as O2 counts that element's sites, in the structure's order.", "The values with spin–orbit coupling rest on a further run, with no atom moved and the spins started along c. All the others leave it out. A small change in an actinide's spin doesn't show that the coupling matters little.", "The moments on neptunium are the spins alone, without the orbital moment, which opposes the spin and is usually as large or larger. The real moments on neptunium, and their order, may be quite different, or they may vanish.", "With spin–orbit coupling a gap in r²SCAN+U is usually too narrow, so it needn't be nearer the real one than the gap without."], "caution": "Some of these results are doubtful; see the notes after them.", "structure": {"cell": {"a": 9.936, "b": 5.836, "c": 5.952, "beta": 125.9}, "sites": [["Pb", "4i", 0.253, 0, 0.7858], ["Mg", "2a", 0, 0, 0], ["Np", "2d", 0, 0.5, 0.5], ["O", "4i", 0.2594, 0, 0.3292], ["O", "8j", 0.0488, 0.2493, 0.7988]], "relaxed_in": "r²SCAN+U (U = 1 eV on Np)", "starting_structure": "a calculated one from the Alexandria database"}, "values": {"magnetic_order": "antiferromagnetic", "kind_of_order_is_decided_in_this_method": false, "net_moment_μB_per_formula_unit": 0.0, "site_moments_μB": {"Np": [0.99, -0.99], "O2": [0.04, -0.04], "O1": [0.05, -0.05]}, "with_spin_orbit": {"sizes_of_spin_moments_μB": {"Np": 0.91}}, "without_it_on_the_same_k_points": {"sizes_of_spin_moments_μB": {"Np": 0.99}}, "list_of_orders": [{"order": "spins opposed in half of the Np–Np pairs at 5.76 Å, 2/3 at 5.83 Å and none at 5.95 Å", "energy_meV_per_magnetic_atom": -0.5}, {"order": "spins opposed in half of the Np–Np pairs at 5.76 Å, 2/3 at 5.83 Å and all at 5.95 Å", "energy_meV_per_magnetic_atom": -0.5}, {"order": "the ground state's order (spins opposed in all of the Np–Np pairs at 5.76 Å, 2/3 at 5.83 Å and none at 5.95 Å)", "energy_meV_per_magnetic_atom": -0.3}, {"order": "spins opposed in none of the Np–Np pairs at 5.76 Å, 2/3 at 5.83 Å and all at 5.95 Å", "energy_meV_per_magnetic_atom": -0.3}, {"order": "parallel spins", "energy_meV_per_magnetic_atom": 0}]}, "ground_state": {"method": "r²SCAN+U", "program": "dft", "energy_above_hull_meV_per_atom": 23}, "notes_on_the_results": {"notes": ["By their coarse meshes of k-points, the list's energies can be several meV off.", "The lowest orders that were compared lie within 1 meV per magnetic atom of each other, so in this method the crystal would order only below about 10 K, if at all, unless other pairs of spins couple more strongly.", "The crystal's relaxation began in space group P2_1/c with 20 atoms in the primitive cell, and ended within 0.03 Å of the higher symmetry of space group C2/m.", "The magnetic order is undecided, since the lowest states are too close to rank with confidence. One of them has a net moment of 1.0 μB per formula unit, and the values are for another. Spins are opposed in all of the Np–Np pairs at 5.76 Å and in 2/3 at 5.83 Å. The spins form alternating (100) layers, 4.0 Å apart.", "No state is clearly lower than this one, of those found from nine collinear starts. The list's distances and energies, per Np, are from rougher runs with fewer k-points, on the structure relaxed from parallel spins. With the two compared states relaxed and with the full k-points, this state lies 0.3 meV per Np below parallel spins. In the rougher runs, an opposed order at −0.5 meV per Np has a gap in r²SCAN+U that is 0.07 eV wider than parallel spins'. The list leaves out further states, from −0.3 up.", "The electrons with a U may settle in several states, and this is the lowest that a search found in this cell."]}}